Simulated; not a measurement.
{"formula": "Ce3Al", "space_group": "P6_3/mmc", "property": "relaxed structure and ground state", "method": {"name": "revPBE+D3", "program": "dft", "in_general": "The crystal is relaxed with density functional theory in a plane-wave PAW code, using revPBE+D3, with spin. That is revPBE, a GGA functional, with the D3(BJ) correction for dispersion forces. DFT starts from a learned potential's guess (PET-MAD or PET-OMat) where that lies near the starting structure, and from the starting structure too where the guess goes far. A few collinear magnetic orders are tried wherever a moment survives, and the relaxation keeps the starting symmetry unless such an order lowers it. All this is at 0 K, for perfectly ordered crystals, without zero-point energy, spin–orbit coupling or a Hubbard U."}, "notes": ["Ce's 4f electrons are in the valence. Functionals often place such levels poorly, and we haven't tested revPBE+D3 on them."], "values": {"volume_Å3_per_atom": 23.46, "density_g_per_cm3": 7.91, "formation_energy_eV_per_atom": -0.1, "band_gap_eV": 0.0, "magnetic_order": "none"}, "structure": {"cell": {"a": 6.572, "c": 5.019}, "sites": [["Ce", "6h", 0.8216, 0.6432, 0.25], ["Al", "2c", "1/3", "2/3", 0.25]], "relaxed_in": "revPBE+D3", "starting_structure": "a measured one from the Crystallography Open Database", "before_relaxation": {"space_group": "P6_3/mmc", "cell": {"a": 7.043, "c": 5.451}, "sites": [["Ce", "6h", 0.8238, 0.6476, 0.25], ["Al", "2c", "1/3", "2/3", 0.25]]}}, "measured": ["Measured at an unlisted temperature: a = 7.043 Å and c = 5.451 Å (Havinga, Journal of the Less-Common Metals 41, 241, 1975; COD 1540060). The relaxed volume is 19.8% smaller. In the measured cell, the relaxed fractional coordinates put every atom within 0.03 Å of its measured place."], "notes_on_the_results": {"notes": ["Relaxed Ce₃Al: space group P6_3/mmc, 8 atoms in the primitive cell, 23.46 Å³ per atom, 7.91 g/cm³", "Neighbours: Ce has 8 Ce (2 at 3.05, 4 at 3.23 and 2 at 3.52 Å) and 4 Al (2 at 3.07 and 2 at 3.29 Å) [anticuboctahedron]. Al has 12 Ce (6 at 3.07 and 6 at 3.29 Å) [anticuboctahedron].", "DFT ends in this structure both from the starting structure and from a learned potential's guess.", "Formation energy: −0.100 eV per atom, from fcc Ce (space group Fm-3m) and fcc Al (space group Fm-3m).", "Magnetism: no moments. No lower state came from starting with parallel or opposed spins.", "Band gap (revPBE+D3): none, so it is a metal. The density of states at the Fermi level, averaged over about 0.1 eV, is 2.91 per eV per atom."]}, "run_times": {"this_calculation": ["revPBE+D3 single point, 14 runs: from 3 s (8 atoms, 189 k-points, light settings) to 3.0 min (16 atoms, 126 k-points, spin-polarised, light settings) on 4 vCPUs (AMD EPYC), summing to 13 min.", "revPBE+D3 relaxation, 5 runs (8 atoms): from 7 s (96 k-points, 3 steps) to 44 s (80 k-points, spin-polarised, 6 steps) on 4 vCPUs (AMD EPYC), summing to 2.4 min.", "revPBE+D3 single point with band energies (8 atoms, 288 k-points, bands at 116 k-points): 14 s on 4 vCPUs (AMD EPYC).", "s-dftd3, D3 dispersion energies at several volumes (8 atoms): 1 s on 4 vCPUs (Intel Xeon).", "Together these used 64 vCPU-minutes."]}}